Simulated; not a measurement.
{"formula": "Ca3AlN3", "space_group": "P2_1/c", "property": "orbital make-up of the electronic states", "method": {"name": "r²SCAN, with Löwdin's projections of the states", "program": "our DFT code", "known_error": "In our tests on 61 crystals, our DFT code and VASP agreed within 0.05 eV on a centre and 1 point on a share nine times in ten, but another choice of orbitals often changes a share by 10 to 60% of itself, and typically moves a centre by 0.1 eV, or by 0.3 for an early metal's d and 0.7 for a metal's p."}, "notes": ["Our DFT code projects the states on free atoms' orbitals, made orthogonal by Löwdin's method, and our own script averages over energy, so counts and shares are approximate.", "A shell's centre is the mean energy of the middle 80% of its filled states, over all its element's atoms, and its marks are the means around their 10% and 90% points. Its count includes its share of the bonds, so a formally empty shell has one too.", "What a shell has below the lowest energy that is counted, as in the 2s bands of N, O and F, is left out, so its count can be short.", "Energies are from the valence-band top, and states are counted down to −12 eV. A shell may have gaps between its marks, so its centre is a mean and needn't be a level. Weight in a distant band can pull a mark far out, and the centre too.", "The shares of the highest filled and the lowest empty state are means over any states that are degenerate with them. Those within 0.3 eV can differ, since a flatter band nearby can outweigh that state.", "The rest of the states lies in shells that aren't named, such as most elements' outer s, or in no orbital, as between the atoms. At the lowest empty state it is so large that the named shells are a poor description. Most metals' empty p shells aren't projected on, so their neighbours' counts and shares take in part of that weight.", "The empty d shell of Ca is projected on for the shares, and not for the counts.", "The d shell of Ca is wide enough to take in part of the neighbours' states, so its weight in the filled states can be too high.", "The remaining notes are on the crystal's structure and ground state.", "The gap in r²SCAN is typically 20 to 30% too narrow, by our tests."], "values": {"filled_shells": {"Al 3p": {"electrons_per_atom": 0.9, "centre_eV": -2.34, "lower_mark_eV": -3.1, "upper_mark_eV": -1.3}, "N 2p": {"electrons_per_atom": 4.8, "centre_eV": -1.29, "lower_mark_eV": -3.3, "upper_mark_eV": -0.2}}, "shares_within_0.3_eV_of_the_valence_band_top_percent": {"N 2p": 84, "Ca 3d": 13, "the rest": 3}, "shares_within_0.3_eV_of_the_conduction_band_bottom_percent": {"Ca 3d": 79, "N 2p": 5, "Al 3p": 4, "the rest": 12}, "shares_of_the_highest_filled_state_percent": {"N 2p": 86, "Ca 3d": 9, "Al 3p": 1, "the rest": 4}, "shares_of_the_lowest_empty_state_percent": {"Ca 3d": 11, "N 2p": 2, "Al 3p": 1, "the rest": 87}}, "structure": {"cell": {"a": 6.854, "b": 6.099, "c": 9.761, "beta": 93.83}, "sites": [["Ca", "4e", 0.076, 0.1419, 0.1495], ["Ca", "4e", 0.3529, 0.7175, 0.8047], ["Ca", "4e", 0.3729, 0.2069, 0.9238], ["Al", "4e", 0.1601, 0.5904, 0.0601], ["N", "4e", 0.1033, 0.0389, 0.3823], ["N", "4e", 0.2585, 0.6242, 0.5288], ["N", "4e", 0.3397, 0.0685, 0.6762]], "relaxed_in": "r²SCAN", "starting_structure": "a calculated one from the Materials Project"}, "ground_state": {"method": "r²SCAN", "program": "our DFT code", "energy_above_hull_meV_per_atom": 0, "magnetic_order": "none"}, "run_times": {"this_property": ["Our DFT code, r²SCAN single point with density of states, 2 runs (28 atoms, 48 k-points, 432-point k-mesh for the density of states): 50 to 52 s each on 16 vCPUs (AMD EPYC).", "Of these, the runs added for the analysis of the shells (methods run: r²SCAN) used 13 vCPU-minutes.", "Of these, the runs added for the analysis of the band edges (methods run: r²SCAN) used 14 vCPU-minutes.", "A calculation may also rest on runs that weren't added for it."]}}